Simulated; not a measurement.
{"material": "amorphous Si₄₉Y₃₀Al₂₁ oxynitride with 18% N", "nominal_atomic_percent": {"Al": 8.07, "N": 11.08, "O": 50.47, "Si": 18.84, "Y": 11.53}, "how_its_cells_were_made": "The learned potential PET-MAD-S 1.6 cooled 6 melts of about 99 atoms (starting temperature 3600 to 4300 K) at 79 to 94 K/ps, with its pressure corrected to DFT's, to 45% of their starting temperature, and then to 300 K in a few ps. VASP, in r²SCAN+rVV10 without spin, then relaxed each glass's atoms and volume at 0 K. Springs kept the hot anions from pairing. So fast a quench leaves more disorder than a real glass has, and the composition may really crystallise or unmix.", "cell": "Number 5 of 6. One cell's values scatter about the glass's.", "atoms_in_the_cell": {"Al": 8, "N": 11, "O": 50, "Si": 19, "Y": 11}, "structure": {"method": "A learned potential's quench, last relaxed in r²SCAN+rVV10 by our DFT code.", "cubic_cell_side_angstrom": 10.888, "positions_angstrom": {"Al": [[10.29, 7.83, 9.3], [3.4, 8.35, 2.33], [5.91, 1.66, 4.69], [2.54, 7.57, 10.58], [0.43, 2.23, 10.19], [4.47, 5.26, 0.71], [1.67, 2.58, 7.1], [4.26, 10.51, 9.18]], "N": [[6.38, 1.22, 0.79], [4.56, 0.5, 4.65], [3.66, 6.16, 10.18], [6.84, 3.83, 2.06], [5.97, 9.87, 9.54], [4.01, 1.22, 10.13], [6.04, 6.33, 1.02], [3.26, 8.97, 9.4], [2.03, 7.56, 1.42], [4.32, 3.38, 0.52], [9.26, 8.71, 8.05]], "O": [[4.88, 7.7, 3.3], [10.39, 1.62, 3.64], [10.8, 5.95, 0.74], [1.2, 9.5, 7.43], [2.74, 4.08, 4.28], [6.81, 1.64, 6.25], [3.77, 3.55, 8.68], [8.06, 5.98, 2.88], [8.92, 0.35, 6.3], [10.56, 0.52, 10.07], [8.27, 10.43, 10.72], [8.4, 6.18, 7.05], [10.62, 7.09, 6.18], [0.71, 1.55, 6.02], [3.28, 2.61, 6.37], [1.22, 7.47, 9.2], [8.29, 8.38, 5.57], [4.35, 0.26, 7.46], [7.06, 1.21, 8.96], [1.18, 5.27, 2.74], [9.87, 6.09, 9.25], [1.91, 3.23, 10.6], [10.3, 8.78, 10.76], [1.21, 1.77, 8.58], [2.75, 7.39, 7.14], [4.66, 8.55, 1.03], [2.93, 9.88, 2.94], [5.27, 3.33, 4.82], [10.1, 10.66, 1.71], [6.72, 4.3, 7.64], [3.92, 1.37, 2.13], [8.37, 5.17, 0.26], [5.91, 6.95, 7.78], [0.49, 2.05, 1.22], [2.04, 1.3, 3.72], [5.7, 9.36, 6.14], [7.11, 1.72, 3.48], [1.05, 4.22, 7.31], [3.67, 5.21, 2.29], [7.18, 8.61, 2.16], [6.41, 5.93, 5.45], [3.96, 5.18, 6.31], [3.24, 9.32, 5.63], [0.36, 10.21, 4.67], [8.76, 3.28, 5.55], [10.77, 7.52, 3.09], [9.28, 2.3, 7.78], [8.84, 2.08, 1.52], [10.27, 3.71, 9.98], [2.69, 6.88, 4.3]], "Si": [[8.48, 1.92, 6.41], [4.78, 1.72, 0.72], [9.86, 5.16, 10.59], [3.84, 3.81, 5.48], [2.63, 5.52, 3.47], [3.42, 0.41, 3.41], [3.38, 2.84, 10.06], [7.36, 5.32, 1.51], [0.64, 0.87, 4.55], [7.27, 2.22, 1.91], [0.7, 6.71, 1.95], [5.83, 7.8, 1.95], [6.78, 5.79, 7.04], [2.18, 8.49, 8.21], [9.83, 10.28, 0.13], [10.17, 1.36, 2.06], [6.89, 0.23, 10.27], [9.2, 7.65, 6.71], [4.4, 10.35, 6.0]], "Y": [[1.25, 8.37, 5.26], [2.29, 3.11, 2.0], [2.7, 5.45, 8.19], [10.64, 0.22, 7.75], [5.58, 2.43, 7.98], [8.73, 8.06, 3.47], [9.8, 4.4, 7.59], [7.32, 4.32, 4.24], [4.6, 7.37, 5.64], [7.36, 9.94, 7.41], [5.4, 7.69, 9.83]]}}, "density": {"method": "The volume that VASP's r²SCAN+rVV10 gave after the learned potential's quench.", "known_error": "It was 4% from the measured density (root mean square) in 45 oxide glasses and dense films.", "g_per_cm3": 3.45}, "thermal_conductivity": {"method": "Calculated by the harmonic theory of Allen and Feldman, in r²SCAN+rVV10 without spin, by our plane-wave PAW DFT code. That relaxed the cell's atoms again at its volume, to 0.003 eV/Å, and found its force constants by perturbation theory, at 500 eV and Γ. They were interpolated to 4×4×4 wavevectors, with the long-ranged forces of the Born charges. A mode's diffusivity sums its couplings to the others by the heat flux, and we gave that sum's delta function a Gaussian's standard deviation of 1.4 meV, which is four spacings of the lower half of the modes. The modes have Bose–Einstein statistics, and the structure is frozen at every temperature. Anharmonicity, the long free paths of sound waves, any electrons' heat and a film's interfaces are left out.", "known_error": "It usually reads low, and it failed its check on films. For about 55 bulk oxide glasses at room temperature, it gave a median 0.8 of the measured value, and 0.65 to 1.1 for eight in ten. About a quarter of those were measured as diffusivities, which we multiplied by our own heat capacities. For 19 oxide and nitride films the median was 0.8 too, but that range was 0.5 to 1.6, and it predicted the changes between one laboratory's films no better than assuming none. In–Zn and In–Ga–Zn oxides read 0.45 to 0.75, and no oxide of Hf or Zr could be checked. Other temperatures are nearly unchecked, and the cold values can be much lower still, as Si₃N₄'s was at 100 K.", "at_300_k_w_per_m_k": 0.873, "along_x_y_and_z_at_300_k_w_per_m_k": [0.914, 0.805, 0.898], "by_temperature_w_per_m_k": {"100 K": 0.427, "150 K": 0.601, "200 K": 0.723, "250 K": 0.809, "300 K": 0.873, "400 K": 0.956, "500 K": 1.01, "600 K": 1.04}}, "dielectric_response": {"method": "Perturbation theory in r²SCAN+rVV10 by our DFT code, on a shifted 2×2×2 mesh, with the ions' part from the harmonic modes at Γ. One soft mode can dominate that part in a cell.", "known_error": "These weren't themselves checked against measurements. In 356 oxide cells both constants were a median 2% above those of a method in VASP, whose static constant erred by about 25% against measured oxides. That one was 1.6 to 1.8 times too high for five of nine films with much La or Zr, and only 0.4 to 0.6 of the four highest measured constants, those of Nb₂O₅, SrTa₂O₆, LaLuO₃ and a bismuth borate.", "electronic_dielectric_constant": 3.08, "static_dielectric_constant": 8.93, "mean_born_charges_e": {"Al": 2.68, "N": -2.25, "O": -1.93, "Si": 3.16, "Y": 3.62}}, "run_times": ["r²SCAN+rVV10 relaxation, perturbation theory with a field and Allen–Feldman sums in our DFT code (99 atoms): 368 s on 16 vCPUs (AMD EPYC)."]}